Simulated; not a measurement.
{"formula": "Mg3HgCl8", "space_group": "R-3m", "property": "electric field gradients and quadrupole couplings", "method": {"name": "r²SCAN+rVV10", "program": "dft", "known_error": "These runs use's own PAW data, which differ from the ground state's."}, "notes": ["The gradients are for atoms at rest. Vzz is the tensor's principal value of largest size. A coupling is the size of eQVzz/h, for the isotope's tabulated quadrupole moment Q (Stone, IAEA, INDC(NDS)-0833, 2021). A site's number counts its element's sites in the structure's order.", "Spin–orbit coupling is left out, which can move the gradients at and beside Hg. In our tests it moved some heavy elements' by next to nothing, and Bi's in Bi₂Se₃ by over half.", "We haven't compared a gradient at Hg with measurement, so the known error doesn't cover it.", "The remaining notes are on the crystal's structure and ground state.", "The gap of a halide in r²SCAN+rVV10 is typically 25 to 35% too narrow, by our tests."], "caution": "Some of these results are doubtful; see the notes after them.", "values": {"sites": {"Mg": {"Vzz_1e21_V_per_m2": 0.37, "asymmetry": 0.84, "isotope": "25Mg", "quadrupole_coupling_size_MHz": 1.76, "highest_NQR_line_MHz": 0.478}, "Hg": {"Vzz_1e21_V_per_m2": 5.41, "asymmetry": 0.01, "Vzz_axis": "along c", "isotope": "201Hg", "quadrupole_coupling_size_MHz": 50.6, "highest_NQR_line_MHz": 25.3}, "Cl1": {"Vzz_1e21_V_per_m2": -3.25, "asymmetry": 0.0, "isotope": "35Cl", "quadrupole_coupling_size_MHz": 6.42, "highest_NQR_line_MHz": 3.21}, "Cl2": {"Vzz_1e21_V_per_m2": 3.69, "asymmetry": 1.0, "isotope": "35Cl", "quadrupole_coupling_size_MHz": 7.29, "highest_NQR_line_MHz": 4.21}}}, "structure": {"cell": {"a": 7.403, "c": 17.526}, "sites": [["Mg", "9d", 0.5, 0, 0.5], ["Hg", "3b", 0, 0, 0.5], ["Cl", "6c", 0, 0, 0.2446], ["Cl", "18h", 0.1576, 0.8424, 0.0867]], "relaxed_in": "r²SCAN+rVV10", "starting_structure": "a calculated one from the Alexandria database"}, "ground_state": {"method": "r²SCAN+rVV10", "program": "dft", "energy_above_hull_meV_per_atom": 22, "magnetic_order": "none"}, "notes_on_the_results": {"notes": ["Where the asymmetry is near 1, Vzz's sign and axis say little.", "The remaining notes are on the crystal's structure and ground state.", "The crystal's relaxation began in space group C2/m with 12 atoms in the primitive cell, and ended within 0.03 Å of the higher symmetry of space group R-3m."]}, "run_times": {"this_property": ["r²SCAN+rVV10 single point with electric field gradients (12 atoms, 5×5×5 k-mesh): 23 s on 4 vCPUs (Intel Xeon)."]}}